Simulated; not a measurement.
{"formula": "C14H7F4NO", "space_group": "P-1", "property": "spin–orbit splittings at the band edges", "method": {"name": "r²SCAN with spin–orbit coupling", "program": "dft", "known_error": "In our tests on 11 semiconductors with no atom heavier than tellurium, r²SCAN's split-off energies were typically 5% under the measured ones (in Carrier and Wei, arXiv:cond-mat/0403409), while its gaps are usually too narrow, and its spin splittings have had only one test against measurement (Sakano et al., arXiv:1205.3005)."}, "notes": ["The bands, and so the gap, were made self-consistent with spin–orbit coupling, with no atom moved.", "The crystal has an inversion, which with time reversal keeps every level twofold, so no band's spins are split.", "Coordinates of k are in the reciprocal axes of the conventional cell.", "The remaining notes are on the crystal's structure and ground state.", "In a crystal of molecules, the gap in r²SCAN+rVV10 was typically 35 to 45% narrower than by G₀W₀ in our tests."], "values": {"r²SCAN_gap_without_the_coupling_eV": 2.17, "r²SCAN_gap_with_the_coupling_eV": 2.17, "valence_top_at": "zone-boundary point k = (0.5, 0.5, 0.5)", "conduction_bottom_at": "near k = (0.33, 0.42, −0.08)", "valence_spin_splitting_meV": 0, "valence_spin_splitting_coefficient_α_eV_Å": 0, "conduction_spin_splitting_meV": 0, "conduction_spin_splitting_coefficient_α_eV_Å": 0}, "structure": {"cell": {"a": 6.161, "b": 7.117, "c": 12.09, "alpha": 88.11, "beta": 80.51, "gamma": 87.41}, "sites": [["C", "2i", 0.0567, 0.3248, 0.2171], ["C", "2i", 0.0852, 0.2515, 0.4104], ["C", "2i", 0.0995, 0.1816, 0.6051], ["C", "2i", 0.1035, 0.1161, 0.8024], ["C", "2i", 0.1133, 0.8062, 0.1716], ["C", "2i", 0.1239, 0.7443, 0.3694], ["C", "2i", 0.1391, 0.6806, 0.5553], ["C", "2i", 0.1655, 0.6092, 0.7494], ["C", "2i", 0.1808, 0.2571, 0.2952], ["C", "2i", 0.2015, 0.1827, 0.4936], ["C", "2i", 0.2056, 0.1114, 0.6937], ["C", "2i", 0.2234, 0.74, 0.255], ["C", "2i", 0.2605, 0.61, 0.6394], ["C", "2i", 0.3511, 0.283, 0.0662], ["H", "2i", 0.2537, 0.5547, 0.8147], ["H", "2i", 0.3502, 0.2076, 0.2719], ["H", "2i", 0.3775, 0.3097, -0.0238], ["H", "2i", 0.3708, 0.1313, 0.4721], ["H", "2i", 0.3823, 0.1333, 0.0836], ["H", "2i", 0.4271, 0.5535, 0.6132], ["H", "2i", 0.4624, 0.3654, 0.1049], ["O", "2i", 0.1277, 0.3387, 0.1056], ["N", "2i", 0.2382, 0.6783, 0.448], ["F", "2i", 0.203, 0.0464, 0.8855], ["F", "2i", 0.2073, 0.7992, 0.0644], ["F", "2i", 0.4108, 0.0364, 0.6705], ["F", "2i", 0.428, 0.6661, 0.2269]], "relaxed_in": "r²SCAN+rVV10", "starting_structure": "a measured one from the Crystallography Open Database"}, "ground_state": {"method": "r²SCAN+rVV10", "program": "dft", "energy_above_hull_meV_per_atom": 354, "magnetic_order": "none"}, "notes_on_the_results": {"notes": ["Without the coupling, neither edge is a threefold level that lies clear of the other bands, so no split-off energy is given.", "The remaining notes are on the crystal's structure and ground state.", "Its volume ends 8% smaller than in the measured structure from which it began. The calculation leaves out thermal and zero-point expansion."]}, "run_times": {"this_property": ["r²SCAN single point, 2 runs (54 atoms): 10 s (24 k-points) and 24 s (90 k-points) on 16 vCPUs (AMD EPYC).", "r²SCAN single point with band energies, 2 runs (54 atoms, 24 k-points): 14 s (bands at 60 k-points) and 28 s (bands at 104 k-points) on 16 vCPUs (AMD EPYC).", "r²SCAN+SOC single point with band energies (54 atoms, 24 k-points, with a search for the band edges over many further k-points): 1.8 min on 16 vCPUs (AMD EPYC).", "Together these used 48 vCPU-minutes."]}}